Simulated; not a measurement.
{"formula": "Gd2Au2Sn", "space_group": "P4/mbm", "property": "surface energy and work function", "of": {"face": "(2 0 1)", "termination": "Au, with Gd at 0.26 Å beneath it as cut"}, "method": {"name": "r²SCAN on a slab", "program": "dft", "known_error": "In our r²SCAN tests on four faces of Fe and Ni, work functions were 0.25 to 1.0 eV too low, and Fe's mean surface energy matched measurement; other magnets' are untested."}, "notes": ["The slab was started in the crystal's magnetic order, and no other was tried at the face.", "The surface stress is rough: in our test on one face of a metal, it went from 0.8 to 1.9 N/m with the mesh and the thickness.", "The moments are sizes, for each element's outermost atoms, however deep those lie. Each is within a sphere whose radius is about 0.4 of its atom's shortest bond, so a change in that bond at the face changes the value by that alone.", "The slab is bare and stoichiometric. A learned potential (PET-OMat, with Tb for Gd) chose its cut and starting positions, from which r²SCAN relaxed it. A reconstruction may have been missed, and no other thickness was tried.", "The values leave out spin–orbit coupling.", "The remaining notes are on the crystal's structure and ground state.", "r²SCAN can choose the wrong magnetic order in a metal."], "caution": "The crystal's structure or ground state is in some doubt; see the notes after the results.", "structure": {"cell": {"a": 7.917, "c": 3.83}, "sites": [["Gd", "4g", 0.1717, 0.6717, 0], ["Au", "4h", 0.3736, 0.8736, 0.5], ["Sn", "2b", 0, 0, 0.5]], "relaxed_in": "r²SCAN", "starting_structure": "a calculated one from the Materials Project", "slab": {"atoms": 80, "thickness_A": 11.0, "surface_cell": {"a": 13.57, "b": 13.57, "gamma": 71.4}}}, "values": {"surface_energy_J_per_m2": 0.97, "work_function_eV": 3.48, "tensile_surface_stress_averaged_over_directions_N_per_m": 0.7, "outer_atoms_move_out_from_slab_middle_A": {"Au": -0.19}, "moment_within_spheres_of_topmost_atoms_μB": {"Gd": 7.12}, "their_moment_within_spheres_in_the_crystal_μB": {"Gd": 7.09}}, "ground_state": {"method": "r²SCAN", "program": "dft", "energy_above_hull_meV_per_atom": 35, "magnetic_order": "antiferromagnetic"}, "notes_on_the_results": {"notes": ["The cut breaks 13.8 Gd–Au (2.96 to 3.06 Å), 9.2 Gd–Sn (3.49 to 3.51 Å) and 4.6 Au–Sn (3.11 to 3.13 Å) bonds per nm², for the two new faces together.", "The remaining notes are on the crystal's structure and ground state.", "In its magnetic order, a distortion shifts atoms by up to 0.01 Å, which is averaged out in the structure that is given."]}, "run_times": {"this_property": ["The learned potential PET-OMat, first guess at the structure, which DFT may not use (20 atoms): 14 s on 4 vCPUs (AMD EPYC).", "The learned potential PET-OMat, screening and relaxations of candidate slabs, 3 runs (at most 96 atoms): from 1.8 min (1 face) to 4.3 min (8 faces) on 16 vCPUs (AMD EPYC), summing to 8.1 min.", "r²SCAN relaxation in a fixed cell, 5 runs (spin-polarised, cell with vacuum): from 5.5 min (40 atoms, 20 k-points, 6 steps) to 21 min (80 atoms, 15 k-points, 6 steps) on 16 vCPUs (Intel Xeon), summing to 56 min.", "r²SCAN relaxation in a fixed cell (80 atoms, 10 k-points, spin-polarised, cell with vacuum, 5 steps): 18 min on 32 vCPUs (Intel Xeon).", "r²SCAN single point, 10 runs (spin-polarised): from 2.8 min (20 atoms, 576 k-points) to 14 min (40 atoms, 252 k-points) on 16 vCPUs, summing to 80 min.", "r²SCAN single point (80 atoms, 24 k-points, spin-polarised, cell with vacuum): 15 min on 32 vCPUs (Intel Xeon).", "Together these used 56 vCPU-hours.", "These runs were for 6 cuts of its faces together."]}}